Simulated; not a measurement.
{"formula": "GaTaO4", "space_group": "I4_1md", "property": "large polarons", "method": {"name": "r²SCAN, by Fröhlich's model and Feynman's solution of it, from the band masses, the Born charges and the vibrations at Γ", "program": "dft", "known_error": "In our tests on six simple semiconductors and halides, the electrons' coupling lay within 20% of the value that follows from measurements in five (listed by Devreese, arXiv:cond-mat/0004497) and was half of it in CuCl (whose measured phonon we took from memory), and holes, edges of d or f bands and compounds of Pb, Bi or Po weren't tested."}, "notes": ["Spin–orbit coupling is left out. Where an edge is made of the levels of Ta, other than s levels, it can change that carrier's mass severalfold, and the other values change with the mass.", "Masses are in electron masses, at the polar phonons' energy from each band edge, and α is the Fröhlich coupling. The model leaves out short-range forces, which can trap a carrier whatever its α.", "The remaining notes are on the crystal's structure and ground state.", "The gap in r²SCAN is typically 20 to 30% too narrow, by our tests."], "caution": "Some of these results are doubtful; see the notes after them.", "structure": {"cell": {"a": 6.56, "c": 6.051}, "sites": [["Ga", "4a", 0, 0, 0], ["Ta", "4a", 0, 0, 0.49], ["O", "8b", 0, 0.1956, 0.7513], ["O", "8b", 0, 0.2006, 0.2571]], "relaxed_in": "r²SCAN", "starting_structure": "a calculated one from the Alexandria database"}, "values": {"electron_frohlich_coupling": 2.52, "electron_polaron_binding_meV": 203, "electron_polaron_mass_m_e": 1.6, "hole_frohlich_coupling": 3.44, "hole_polaron_binding_meV": 281, "hole_polaron_mass_m_e": 4.1, "mean_longitudinal_polar_phonon_meV": 78}, "ground_state": {"method": "r²SCAN", "program": "dft", "energy_above_hull_meV_per_atom": 40, "magnetic_order": "none"}, "notes_on_the_results": {"notes": ["ε∞ is 4.70 and ε₀ is 35.9, and 1/ε∞ − 1/ε₀, as a mean over directions, is 0.184. The longitudinal polar modes that screen most lie between 48 and 101 meV.", "Electrons, at Γ: the conductivity mass is 0.93, and α uses ⟨√m⟩² = 1.0. Summed over the polar modes, α is 2.52, and with a mean phonon of 78 meV the length √(ħ/2mω) is 7.0 Å. The polaron is bound by 203 meV, and its mass is 1.6.", "Holes, at Γ: the conductivity mass is 1.9, and α uses ⟨√m⟩² = 1.9. Summed over the polar modes, α is 3.44, and with a mean phonon of 78 meV the length √(ħ/2mω) is 5.1 Å. The polaron is bound by 281 meV, and its mass is 4.1. So heavy a carrier, with so short a length, may really be a small polaron, which this model doesn't describe.", "The remaining notes are on the crystal's structure and ground state.", "The crystal lies 40 meV per atom above another structure of this formula, one built by analogy with a form of InTaO₄, in space group P2/c."]}, "run_times": {"this_property": ["r²SCAN DFPT Γ-point phonons, permittivity and Born charges with their ground state (12 atoms, 5×5×5 k-mesh, further k-points of its own for the field's response): 55 s on 16 vCPUs (Intel Xeon).", "r²SCAN single point with band energies (12 atoms, 4×4×4 k-mesh, bands at 49 k-points): 18 s on 4 vCPUs (Intel Xeon).", "Together these used 16 vCPU-minutes."]}}